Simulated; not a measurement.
{"reaction": "[Cu(OAc)]2 → 2 Cu(OAc)", "what": "Splitting the dimer of (acetato)copper, in the gas", "ligands": {"OAc": "acetato"}, "about": "Each species is calculated as one uncharged molecule in vacuum, in its lowest form found, whatever its form in a real solid, liquid or vapour. Molecules are chosen to fill series, and some have never been made.", "series": ["Splitting the dimer of M(OAc), in the gas", "Splitting the dimer of CuZ, in the gas"], "method": {"program": "The DFT code, in Gaussian basis sets, with all electrons and scalar relativity (X2C).", "structures": "Shapes, conformers and spins were searched with the learned potential OrbMol-v2. The lowest few of each spin were then relaxed in PBE0-D3(BJ), which also gave the harmonic vibrations. That used x2c-TZVPPall on C and H, and the energies' basis on other atoms.", "energies": "Single points on those structures, each with a search for lower electronic states, in x2c-TZVPPall (quadruple zeta from K on) with added diffuse functions, and with no counterpoise correction. Open shells are unrestricted, and so is a singlet where that lowers it. Each species has the spin that is lowest in ωB97M-V, which is the main method. ωB97M(2) is a double hybrid. Its second-order term can fail badly for a partly filled d shell, above all in the first row.", "CCSD(T)": "On restricted Hartree–Fock orbitals, in x2c-TZVPPall, plus MP2's change on going to x2c-QZVPPall with added diffuse functions. Hf to Hg instead have cc-pwCVTZ-PP and cc-pwCVQZ-PP, with core potentials. The valence is correlated, with any shells just under it, and the rest is frozen. It isn't extrapolated to a complete basis.", "thermal_terms": "An ideal gas at 1 bar, of rigid rotors with PBE0-D3(BJ)'s unscaled harmonic vibrations. The entropy of modes under about 100 cm⁻¹ is damped by Grimme's formula. Only one conformer counts, so entropies and free energies of floppy molecules are rough. All the methods share these terms, and the spin–orbit shift.", "charges_and_bond_orders": "Intrinsic charges and spin populations come from the DFT code's own form of intrinsic atomic orbitals, and bond orders are Wiberg–Mayer indices in similar orbitals.", "spin_orbit_coupling": "Only degenerate radicals' first-order lowering is counted, from their PBE0 orbitals, or for a free atom from the DFT code's built-in PBE atom."}, "check_against_measurements": "This reaction counts as unchecked, as the check had too few cases like it. On 20 measured enthalpies of splitting dimers (halides of Li, Na, K, Al, Ga, In, Sn and Fe, and Al2Me6), ωB97M-V is off by a mean of 5 kJ/mol (3.1%), and passes the marks that were set beforehand.", "check_of_the_search": "Of 139 random reactions that were searched again, with 2.5 times the effort and other random starts, 0 of 263 species and 2 of 32 saddles came out over 4 kJ/mol lower. The largest fall in a barrier was 41 kJ/mol (13%). The reaction enthalpies moved by a mean of 0.1 kJ/mol (0.04%). That leaves out 1 whose repeat hadn't ended.", "doubts": ["Some of these results are doubtful; see the notes after them."], "products_less_reactants": {"enthalpy_at_298_K_kJ_per_mol": {"ωB97M-V": 351.7, "PBE0-D3(BJ)": 366.3, "r²SCAN-D4": 417.0, "ωB97M(2)": 395.2, "CCSD(T)": 383.8}, "agreement": "The 5 values agree on its sign. They span 65 kJ/mol, or 19% of ωB97M-V's.", "its_parts_kJ_per_mol": {"ωB97M-V electronic energy": 360.5, "spin–orbit shift": 0.0, "PBE0-D3(BJ) zero-point energy": -10.5, "heating to 298 K": 1.7}, "PBE0-D3(BJ)_entropy_at_298_K_J_per_mol_K": 200, "ωB97M-V_Gibbs_energy_at_1_bar_kJ_per_mol": {"298 K": 292, "500 K": 251, "700 K": 210}, "D3(BJ)_dispersion's_part_of_PBE0's_value_kJ_per_mol": 12.9}, "ceilings_on_the_rate": {"method": "A rough ceiling, as no path was searched: the equilibrium constant, times the rate at which the two products would rejoin if every collision of hard spheres 5 Å across did so, and at most kT/h. A barrier to rejoining, a change of spin or the need to line up makes the real rate lower, perhaps by powers of ten. It's the forward rate alone, in the high-pressure limit, so a small molecule at a reactor's pressure can be far slower, and a surface far faster. The rates aren't checked against measurements, and an error of 10 kJ/mol changes one 8-fold at 300 °C. The methods share their entropies, whose error can be tenfold too, and isn't in the spread.", "200 °C": {"log10_of_the_rate_per_s": {"ωB97M-V": -18.9, "PBE0-D3(BJ)": -20.5, "r²SCAN-D4": -26.1, "ωB97M(2)": -23.7, "CCSD(T)": -22.4}, "spread_across_methods_in_powers_of_ten": 7.2, "in_ωB97M-V": {"set_by": "the products' parting", "ΔH_kJ_per_mol": 350, "log10_of_the_prefactor_of_exp(−ΔH/RT)_per_s": 19.7}}, "300 °C": {"log10_of_the_rate_per_s": {"ωB97M-V": -12.1, "PBE0-D3(BJ)": -13.5, "r²SCAN-D4": -18.1, "ωB97M(2)": -16.1, "CCSD(T)": -15.1}, "spread_across_methods_in_powers_of_ten": 6.0, "in_ωB97M-V": {"set_by": "the products' parting", "ΔH_kJ_per_mol": 349, "log10_of_the_prefactor_of_exp(−ΔH/RT)_per_s": 19.6}}, "400 °C": {"log10_of_the_rate_per_s": {"ωB97M-V": -7.4, "PBE0-D3(BJ)": -8.5, "r²SCAN-D4": -12.5, "ωB97M(2)": -10.8, "CCSD(T)": -9.9}, "spread_across_methods_in_powers_of_ten": 5.1, "in_ωB97M-V": {"set_by": "the products' parting", "ΔH_kJ_per_mol": 347, "log10_of_the_prefactor_of_exp(−ΔH/RT)_per_s": 19.5}}}, "species": [{"species": "[Cu(OAc)]2", "name": "(acetato)copper dimer", "formula": "C4H6Cu2O4", "spin": "singlet", "spins_tried": ["singlet", "quintet"], "starts_relaxed": {"by the learned potential": 78, "by DFT, until clearly higher": 3}, "in_PBE0-D3(BJ)": {"bonds_to_the_centre": [{"ligand": "OAc", "count": 2, "binds": "bridging", "distances_Å": {"Cu–O": [1.856, 1.857]}, "sum_of_those_bonds'_orders": 0.64, "ligand's_intrinsic_charge_e": -0.61}], "angles_degrees": {"O–Cu–O": [173]}, "distance_between_the_centres_Å": 2.486, "bond_order_between_the_centres": 0.1, "centre's_charge_e": {"intrinsic": 0.61, "Bader": 0.65}, "dipole_moment_D": 0.0, "highest_filled_level_eV": -6.03, "orbital_gap_eV": 5.44, "zero_point_energy_kJ_per_mol": 276.3, "entropy_at_298_K_J_per_mol_K": 452, "strongest_harmonic_infrared_bands_[cm⁻¹,km/mol]": [[262, 24], [717, 89], [1459, 320], [1495, 364], [1630, 662]], "atoms_Å": "Cu 0.000 0.000 0.000; O 2.376 1.648 0.824; C 1.788 2.047 -0.219; C 2.324 3.287 -0.869; O 0.777 1.510 -0.750; H 3.399 3.361 -0.722; H 2.070 3.308 -1.926; H 1.859 4.151 -0.388; Cu 1.768 0.153 1.741; O -0.607 -1.494 0.920; C -0.021 -1.892 1.965; C -0.557 -3.128 2.619; O 0.991 -1.355 2.495; H -1.620 -3.239 2.415; H -0.361 -3.111 3.688; H -0.038 -3.990 2.194"}}, {"species": "Cu(OAc)", "name": "(acetato)copper", "formula": "C2H3CuO2", "spin": "singlet", "spins_tried": ["singlet", "triplet"], "starts_relaxed": {"by the learned potential": 30, "by DFT, until clearly higher": 10}, "in_PBE0-D3(BJ)": {"bonds_to_the_centre": [{"ligand": "OAc", "count": 1, "binds": "by 2 of its 2 possible donor atoms", "distances_Å": {"Cu–O": [2.041, 2.044]}, "sum_of_those_bonds'_orders": 0.54, "ligand's_intrinsic_charge_e": -0.69}], "angles_degrees": {"O–Cu–O": [65]}, "centre's_charge_e": {"intrinsic": 0.69, "Bader": 0.68}, "dipole_moment_D": 2.08, "highest_filled_level_eV": -6.29, "orbital_gap_eV": 3.88, "zero_point_energy_kJ_per_mol": 132.9, "entropy_at_298_K_J_per_mol_K": 326, "strongest_harmonic_infrared_bands_[cm⁻¹,km/mol]": [[704, 30], [1453, 64], [1462, 75], [1493, 114], [1580, 398]], "atoms_Å": "Cu 0.000 0.000 0.000; O 1.179 1.310 1.035; C 1.160 0.469 1.978; C 1.876 0.782 3.258; O 0.528 -0.620 1.872; H 2.196 -0.133 3.750; H 2.719 1.443 3.073; H 1.178 1.298 3.922"}}], "notes_on_the_results": {"doubts": ["ωB97M-V's reaction energy is 32 kJ/mol below CCSD(T)'s 393 (both electronic), so the main value is unsure."], "remarks": ["The dimer is bridged by 2 OAc."]}, "run_times": ["search over shapes, conformers and spins, with the learned potential OrbMol-v2, 2 runs (8 to 16 atoms): 27 to 181 s each on 4 vCPUs (AMD EPYC).", "PBE0-D3(BJ) relaxations and vibrations, in the DFT code (16 atoms): 752 s on 16 vCPUs (AMD EPYC).", "single points in four functionals, with PBE0's charges and bond orders, in the DFT code (16 atoms): 219 s on 8 vCPUs (AMD EPYC).", "PBE0-D3(BJ) relaxations and vibrations, in the DFT code (8 atoms): 661 s on 4 vCPUs (AMD EPYC).", "single points in four functionals, with PBE0's charges and bond orders, in the DFT code (8 atoms): 279 s on 4 vCPUs (AMD EPYC).", "CCSD(T) in a triple-zeta basis, and MP2 in a quadruple-zeta one, in the DFT code (16 atoms): 26 s on one H200.", "CCSD(T) in a triple-zeta basis, and MP2 in a quadruple-zeta one, in the DFT code (8 atoms): 40 s on 8 vCPUs (AMD EPYC)."]}